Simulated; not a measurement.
{"formula": "La3ZnO", "space_group": "Imma", "property": "surface energy and work function", "of": {"face": "(1 1 0)", "terminations": ["La, with LaZn at 0.20 Å beneath it as cut", "O, with La at 1.26 Å beneath it as cut"]}, "method": {"name": "r²SCAN+rVV10 on a slab", "program": "dft", "known_error": "In our r²SCAN tests, work functions were 0.2 eV too low on average and up to 0.7 (37 faces of 16 crystals), and five elements' mean surface energies within 21% of measurement; compounds' are untested."}, "notes": ["The surface stress is rough: in our test on one face of a metal, it went from 0.8 to 1.9 N/m with the mesh and the thickness.", "The slab's two sides differ, so its energy and stress are their means, and any pair of numbers is in the order of the terminations.", "The slab is bare and stoichiometric. A learned potential (PET-OMat) chose its cut and starting positions, from which r²SCAN+rVV10 relaxed it, with its middle held. A reconstruction may have been missed, and no other thickness was tried."], "structure": {"cell": {"a": 7.172, "b": 9.995, "c": 6.932}, "sites": [["La", "4e", 0, 0.25, 0.072], ["La", "8g", 0.25, 0.5342, 0.25], ["Zn", "4e", 0, 0.25, 0.513], ["O", "4a", 0, 0, 0]], "relaxed_in": "r²SCAN+rVV10", "starting_structure": "a calculated one from the Alexandria database", "slab": {"atoms": 30, "thickness_A": 17.5, "surface_cell": {"a": 6.93, "b": 7.06, "gamma": 60.6}}}, "values": {"mean_surface_energy_J_per_m2": 1.1, "work_function_eV": [3.1, 3.19], "mean_tensile_surface_stress_averaged_over_directions_N_per_m": 0.5, "outer_atoms_move_out_from_slab_middle_A": [{"La": 0.24}, {"O": -0.53}]}, "ground_state": {"method": "r²SCAN+rVV10", "program": "dft", "energy_above_hull_meV_per_atom": 14, "magnetic_order": "none"}, "notes_on_the_results": {"notes": ["The cut breaks 14.1 La–La (3.58 to 3.59 Å), 14.1 La–Zn (3.25 to 3.82 Å) and 7.0 La–O (2.52 to 2.55 Å) bonds per nm², for the two new faces together.", "Another cut of this face gives 1.1 J/m²."]}, "run_times": {"this_property": ["The learned potential PET-OMat, first guess at the structure, which DFT may not use (10 atoms): 9 s on 4 vCPUs (AMD EPYC).", "The learned potential PET-OMat, screening and relaxations of candidate slabs, 3 runs (at most 112 atoms): from 83 s (1 face) to 5.4 min (12 faces) on 16 vCPUs (AMD EPYC), summing to 8.8 min.", "r²SCAN+rVV10 relaxation in a fixed cell, 5 runs (cell with vacuum): from 86 s (30 atoms, 36 k-points, 6 steps) to 3.4 min (60 atoms, 18 k-points, 9 steps) on 16 vCPUs, summing to 12 min.", "r²SCAN+rVV10 single point, 8 runs: from 31 s (10 atoms, 768 k-points) to 4.1 min (60 atoms, 40 k-points, cell with vacuum) on 16 vCPUs, summing to 15 min.", "r²SCAN+rVV10 single point, 2 runs (10 atoms): 59 s (896 k-points) and 2.3 min (768 k-points) on 4 vCPUs (Intel Xeon).", "Together these used 9.9 vCPU-hours.", "These runs were for 5 cuts of its faces together."]}}